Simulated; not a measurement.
{"formula": "Ni2Pt5Si", "space_group": "Pbam", "property": "relaxed structure and formation energy", "method": {"name": "r²SCAN", "program": "our DFT code", "known_error": "On magnetic metals in our tests, it missed measured formation enthalpies by 0.08 eV per atom and volumes by 2% on average. Its competing phases and elements may have used any of our builds. Put on one zero, their energies agreed within 0.13 meV per atom in nine of ten, but about one magnetic run in fifty ended in another state."}, "notes": ["A learned potential took the relaxation's first steps, and DFT finished it. No distortion of lower symmetry was looked for, except any that an order of spins or orbitals brings, so the crystal may be unstable against one.", "The values with spin–orbit coupling rest on a further run, with no atom moved and the spins started along c. All the others leave it out. In our tests on six compounds, our DFT code and VASP differed by 0.01 eV per atom on average in the coupling's effect on the formation energy.", "The hull is built from a list of measured and predicted phases of these elements, in the same method. Most of those were relaxed by a learned potential and then loosely by DFT, which in a few left the potential's cell as it was.", "In our tests the cohesive energies of 22 transition metals missed by 0.4 eV per atom on average, and a compound carries its elements' errors in proportion.", "The states at the Fermi level are averaged over about 0.1 eV.", "A label such as Pt1 counts that element's sites, in the structure's order.", "The formation energy is relative to ferromagnetic fcc Ni, fcc Pt and diamond Si.", "Our list of phases has no other structure of this formula, so none was compared.", "r²SCAN can give a metal moments that are too large, or that the real one lacks, and can choose the wrong order."], "structure": {"cell": {"a": 5.385, "b": 10.409, "c": 3.961}, "sites": [["Ni", "4g", 0.1821, 0.1397, 0], ["Pt", "2b", 0, 0, 0.5], ["Pt", "4g", 0.1921, 0.3974, 0], ["Pt", "4h", 0.0698, 0.7333, 0.5], ["Si", "2d", 0, 0.5, 0.5]], "relaxed_in": "r²SCAN", "before_relaxation": {"source": "a calculated one from the Alexandria database", "space_group": "Pbam", "cell": {"a": 5.404, "b": 10.503, "c": 3.986}, "sites": [["Ni", "4g", 0.1823, 0.1411, 0], ["Pt", "2b", 0, 0, 0.5], ["Pt", "4g", 0.1925, 0.397, 0], ["Pt", "4h", 0.0631, 0.7345, 0.5], ["Si", "2d", 0, 0.5, 0.5]]}}, "values": {"formation_energy_eV_per_atom": -0.316, "energy_above_hull_meV_per_atom": 59, "cohesive_energy_eV_per_atom": 5.61, "band_gap_eV": 0.0, "states_at_fermi_level_per_eV_per_atom": 0.45, "unenhanced_sommerfeld_coefficient_mJ_per_K2_per_mol_of_atoms": 1.06, "density_g_per_cm3": 16.77, "volume_Å3_per_atom": 13.88, "magnetic_order": "antiferromagnetic", "kind_of_order_is_decided_in_this_method": true, "net_moment_μB_per_formula_unit": 0.0, "formation_energy_with_spin_orbit_eV_per_atom": -0.293, "band_gap_with_spin_orbit_eV": 0.0, "states_at_fermi_level_with_spin_orbit_per_eV_per_atom": 0.49, "dimensions_of_bonding": 3, "is_polar": false, "nearest_neighbours_Å": {"Pt–Si": 2.46, "Ni–Pt": 2.58}, "neighbours": {"Ni": "10 Pt at 2.58 to 2.77 Å and 2 Si at 2.99 Å [distorted cuboctahedron]", "Pt1": "4 Ni at 2.65 Å, 2 Si at 2.69 Å and 6 Pt at 2.80 Å [cuboctahedron]", "Pt2": "2 Si at 2.48 Å, 4 Ni at 2.61 to 2.77 Å and 7 Pt at 2.79 to 2.97 Å", "Pt3": "1 Si at 2.46 Å, 4 Ni (2 at 2.58 and 2 at 2.74 Å) and 7 Pt at 2.72 to 2.91 Å [cuboctahedron]", "Si": "8 Pt (2 at 2.46, 4 at 2.48 and 2 at 2.69 Å) and 4 Ni at 2.99 Å [distorted cuboctahedron]"}, "shortest_distances_of_other_pairs_Å": {"Ni–Ni": 3.51, "Si–Si": 3.96}, "lowest_mixture_of_other_formulas": [{"formula": "Pt5Si2", "space_group": "I4/m", "share_of_atoms": 0.438, "formation_energy_eV_per_atom": -0.69, "structure_is_from": "our own calculations"}, {"formula": "NiPt", "space_group": "P4/mmm", "share_of_atoms": 0.375, "formation_energy_eV_per_atom": -0.132, "structure_is_from": "the Materials Project"}, {"formula": "NiPt2", "space_group": "I4/mmm", "share_of_atoms": 0.188, "formation_energy_eV_per_atom": -0.125, "structure_is_from": "Alexandria"}], "energy_above_that_mixture_meV_per_atom": 59}, "notes_on_the_results": {"notes": ["The relaxed crystal is itself among the listed phases, one from Alexandria."]}, "run_times": {"relaxation_and_ground_state": ["The learned potential PET-OMat, first guess at the structure, which DFT may not use (16 atoms): 14 s on 4 vCPUs (Intel Xeon).", "Our DFT code, r²SCAN single point, 21 runs: from 31 s (16 atoms, 168 k-points, light settings) to 8.8 min (32 atoms, 240 k-points, spin-polarised) on 4 vCPUs, summing to 42 min.", "Our DFT code, r²SCAN single point, 2 runs (32 atoms, spin-polarised): 31 s (84 k-points, light settings) and 66 s (240 k-points) on 16 vCPUs (AMD EPYC).", "Our DFT code, r²SCAN relaxation (16 atoms, 180 k-points, spin-polarised, 5 steps): 57 s on 4 vCPUs (Intel Xeon 6975P-C).", "Our DFT code, r²SCAN relaxation (32 atoms, 120 k-points, spin-polarised, 5 steps): 8 s on one H100 GPU.", "Our DFT code, r²SCAN relaxation (32 atoms, 96 k-points, spin-polarised, 5 steps): 71 s on 16 vCPUs (AMD EPYC).", "Our DFT code, r²SCAN single point with band energies (32 atoms, 240 k-points, bands at 165 k-points, spin-polarised): 9 s on one H100 GPU.", "Our DFT code, r²SCAN single point with density of states (32 atoms, 48 k-points, 384-point k-mesh for the density of states, spin-polarised): 7 s on one H100 GPU.", "Our DFT code, r²SCAN+SOC single point with density of states (32 atoms, 48 k-points, 384-point k-mesh for the density of states): 5.9 min on 16 vCPUs (AMD EPYC).", "Together these used 5.2 vCPU-hours and 24 s of an H100."]}}